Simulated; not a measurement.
{"formula": "Ba2Au4GeSi3", "space_group": "P-4m2", "property": "band gap", "method": {"name": "HSE06, without phonons or spin–orbit coupling", "program": "dft", "known_error": "In our tests HSE06 closed several narrow gaps, of up to 0.3 eV, and an optical one of 0.75 eV. A zero can also be false where the real crystal has a lower symmetry."}, "structure": {"cell": {"a": 4.555, "c": 10.436}, "sites": [["Ba", "2g", 0, 0.5, 0.2504], ["Au", "1a", 0, 0, 0], ["Au", "1b", 0.5, 0.5, 0], ["Au", "2g", 0, 0.5, 0.6273], ["Ge", "1c", 0.5, 0.5, 0.5], ["Si", "1d", 0, 0, 0.5], ["Si", "2g", 0, 0.5, 0.8765]], "relaxed_in": "r²SCAN", "starting_structure": "a calculated one from the Alexandria database"}, "values": {"band_gap_eV": 0.0, "band_gap_with_spin_orbit_eV": null}, "ground_state": {"method": "r²SCAN", "program": "dft", "energy_above_hull_meV_per_atom": 60, "band_gap_eV": 0.0, "band_gap_with_spin_orbit_eV": 0.0, "magnetic_order": "none"}, "notes_on_the_results": {"notes": ["HSE06 with spin–orbit coupling wasn't run, since so plain a metal would have no gap with it either."]}, "run_times": {"this_property": ["HSE06 single point with band energies (10 atoms, 72 k-points, bands at 8 k-points): 28 s on 16 vCPUs (AMD EPYC)."]}}